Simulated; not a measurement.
{"fragment": "Al(CH3)3", "formula": "AlC3H9", "face": "Ru(10-15)", "about": "Part of a network of reactions for the thermal atomic layer deposition of Ru on itself. The slab was cut from the crystal at rev-vdW-DF2's lattice (a = 2.711, c = 4.276 Å), and is 7.2 Å thick, with its lowest 50% of atoms held. It has narrow (0001) terraces, between steps of both close-packed sorts. In rev-vdW-DF2's tests of this slab with Cl, CO and an adatom, a finer k-mesh than the energies' moved an energy of adsorption by up to 0.01 eV (0.6%), a wider cell (where the site was the same) by 0.01 eV (0.6%), and more held layers by 0.13 eV (7.0%), where the percentages are of those energies' mean size.", "method": "Plane-wave PAW DFT. rev-vdW-DF2 made the structures and vibrations, from starts that learned potentials proposed, and r²SCAN+rVV10, optB88-vdW and RPBE are single points on those structures. optB88-vdW is close kin to rev-vdW-DF2, so their agreement shows little, and RPBE has no dispersion, so it binds large fragments too weakly. A star marks what is adsorbed. Each fragment is alone in its cell on a clean face, where a film that grows is crowded and rough. Energies are electronic, with no zero-point energy unless they say so. The slab is Ru80, with its lowest 40 atoms held, in a cell of 1.35 nm² by 25 Å, with a dipole correction. Its k-mesh is 2×2 shifted for structures and 3×3 for energies, which are extrapolated from a Gaussian smearing of 0.2 eV. Each energy had a search for lower electronic states. rev-vdW-DF2's also tested for a magnet, and the other methods have spin only where it found one. Free molecules and solids were relaxed in rev-vdW-DF2 too, in cells and meshes of their own, and each method has one cutoff for them and the slab. Atoms count as bonded within 1.22 times the sum of their covalent radii plus 0.1 Å, and hollows of different stacking aren't told apart. Wavenumbers are with the slab held still, so by the reduced mass the stretch of a bond to one of its atoms is too low, by up to about half where that atom is much the lighter.", "search": "The learned potential PET-MAD relaxed 112 starts, which were made by bringing the free molecule down onto the face, and as that could put its centre on the slab, 48 more that were docked. It then tried 64 changes to the lowest. Another learned potential relaxed 144 more starts. DFT relaxed 4 of the proposed structures.", "known_errors": ["Against 9 binding energies of H, O and small molecules on Ru, Rh and Ir, derived from measurements, the mean absolute error was 0.33 eV (29% of the mean size) in rev-vdW-DF2, 0.49 (43%) in r²SCAN+rVV10, 0.33 (29%) in optB88-vdW and 0.29 (25%) in RPBE. In rev-vdW-DF2, all of them were too strong. RPBE's error is mostly that of NH₃ and two alkanes, which it binds too weakly or not at all. In rev-vdW-DF2, 7 differences between them of over 0.2 eV (0.61 on average) were 25% off, and 100% had the right sign. So rev-vdW-DF2 missed our pass mark (0.2 eV and 25%, with differences under 50% off and 85% right in sign). Trends between faces are barely tested. No measured case had a halogen, a precursor or a large ligand, or was on Mo or a compound.", "In all 26 whole reactions that were checked against tabulated enthalpies (of metal halides, carbonyls and RuO₄), all four methods put the way from the gaseous precursor to the film too far uphill, by a mean 1.6 to 1.9 eV a molecule (47% to 57% of the mean size). Their spread doesn't show this error, and how it's shared among the steps is unknown.", "A random 75 early fragments were searched again, about three times as hard and from another seed. In rev-vdW-DF2 that found a state over 0.1 eV lower (3% of a mean formation energy) in 6 of them, by at most 0.8 eV. The larger ones among them had had about 50 to 65 starts on PET-MAD, where later ones have 112."], "first_starts_that_became_something_else_on_PET-MAD": {"Al(CH3)* + 2 CH3*": 22, "Al(CH3)2* + CH3*": 2}, "adsorption_energy_eV": {"reaction": "Al(CH3)3(g) → Al(CH3)3*", "rev-vdW-DF2": -2.69, "r²SCAN+rVV10": -3.07, "optB88-vdW": -2.61, "RPBE": -1.54, "range": "1.53 eV, 62% of their mean size (0.46 eV without RPBE)", "signs": "agree"}, "formation_energy_eV": {"reaction": "Al(solid) + 3 CH4(g) → Al(CH3)3* + 1.5 H2(g)", "rev-vdW-DF2": -0.68, "r²SCAN+rVV10": -0.89, "optB88-vdW": -0.79, "RPBE": 0.57, "range": "1.46 eV, 199% of their mean size (0.21 eV without RPBE)", "signs": "differ, but only by RPBE's"}, "desorption": {"about": "Whole, by detailed balance with an ideal gas, assuming that every collision sticks with no barrier, on 15 sites a nm². It may react sooner. The adsorbate's atoms vibrate harmonically on a rigid slab, with imaginary modes and those under 50 cm⁻¹ raised to that, which understates the entropy of what is loosely bound.", "°C": [200, 300, 400], "rev-vdW-DF2_zero_point_change_on_adsorbing_eV": 0.01, "free_energy_of_adsorption_at_10_Pa_eV": {"rev-vdW-DF2": [-1.36, -1.09, -0.83], "r²SCAN+rVV10": [-1.74, -1.47, -1.21], "optB88-vdW": [-1.28, -1.01, -0.75], "RPBE": [-0.21, 0.06, 0.32]}, "log10_rate_constant_per_s": {"rev-vdW-DF2": [-10.5, -5.7, -2.3], "r²SCAN+rVV10": [-14.6, -9.0, -5.1], "optB88-vdW": [-9.7, -5.0, -1.7], "RPBE": [1.7, 4.5, 6.3], "range": [16.3, 13.5, 11.4], "range_without_RPBE": [4.9, 4.0, 3.4]}}, "in_rev-vdW-DF2": {"bonded": "Al to 3 Ru; C to 1 Ru (×2)", "bonds_to_the_slab_Å": {"Al1–Ru(s)": [2.51, 2.51, 2.69], "C2–Ru(s)": [2.18], "C10–Ru(s)": [2.19]}, "own_bonds_Å": {"Al1–C2": 2.33, "Al1–C6": 1.96, "Al1–C10": 2.3}, "bader_charge_e": 0.45, "bader_charges_e": {"Al1": 2.06, "C2": -0.46, "C6": -0.72, "C10": -0.48}, "work_function_eV": {"clean": 4.87, "with_it": 4.49}, "d_band_centre_of_the_bonded_atoms_when_clean_eV": -1.39, "largest_move_of_a_slab_atom_Å": 0.08, "wavenumbers_cm-1": "61 65 66 89 100 118 129 175 198 209 218 277 414 420 580 596 615 626 637 664 673 1178 1191 1205 1350 1365 1376 1392 1396 1405 2831 2838 2877 2915 2926 2983 2984 3004 3005", "structure_Å": "Al1 0.00 0.00 1.62; C2 -1.73 1.51 2.04; H3 -1.68 2.60 2.18; H4 -2.78 1.18 2.09; H5 -1.25 1.13 2.97; C6 1.34 0.14 3.04; H7 1.88 1.10 2.95; H8 2.08 -0.67 2.93; H9 0.93 0.09 4.06; C10 -1.38 -1.78 2.06; H11 -1.02 -2.79 2.29; H12 -1.14 -1.20 2.98; H13 -2.49 -1.77 2.02; Ru(s) 0.95 0.09 -0.90; Ru(s) -1.34 1.26 -0.09; Ru(s) -1.03 -1.53 -0.09"}, "doubts": ["Some of these results are doubtful; see the notes after them."], "notes_on_the_results": {"doubts": ["In DFT 3 of its 4 starts didn't stay whole, and the lowest of those became Al(CH3)* + 2 CH3*, so this minimum may be a high and short-lived one, whose energy is no guide to how strongly the face binds it."]}, "run_times": ["a search for a fragment's poses with the learned potential PET-MAD (93 atoms): 1,041 s on 16 vCPUs (Intel Xeon).", "relaxations with a learned potential, and not DFT (93 atoms): 44 s on one shared H100.", "rev-vdW-DF2 relaxation of a slab, 5 runs (80 to 93 atoms): 45 to 1,365 s each on 16 vCPUs (AMD EPYC, Intel Xeon).", "rev-vdW-DF2 single point on a slab, with a search for lower electronic states, 3 runs (80 to 93 atoms): 31 to 704 s each on 16 vCPUs (AMD EPYC, Intel Xeon).", "r²SCAN+rVV10 single point on a slab, with a search for lower electronic states, 2 runs (80 to 93 atoms): 170 to 489 s each on 16 vCPUs (AMD EPYC, Intel Xeon).", "optB88-vdW single point on a slab, with a search for lower electronic states, 2 runs (80 to 93 atoms): 45 to 107 s each on 16 vCPUs (AMD EPYC).", "RPBE single point on a slab, with a search for lower electronic states, 2 runs (80 to 93 atoms): 39 to 60 s each on 16 vCPUs (AMD EPYC).", "rev-vdW-DF2 force constants of an adsorbate by finite differences in the DFT code, 3 runs (93 atoms): 618 to 972 s each on 16 vCPUs (AMD EPYC, Intel Xeon)."]}